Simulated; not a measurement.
{"formula": "UCm2N4", "space_group": "Pbam", "property": "magnetic ground state among collinear orders", "method": {"name": "r²SCAN", "program": "dft", "known_error": "On compounds of Ce, Yb and the actinides in our tests, it told rightly whether a magnet has a net moment or is an antiferromagnet in 29 of 41, and gave moments to 30 of 43 that have no magnetic order."}, "notes": ["The moments are spins alone, and a site's is that within a sphere whose radius is about 0.4 of its atom's shortest bond.", "The values with spin–orbit coupling rest on a further run, with no atom moved and the spins started along c. All the others leave it out.", "Nearly all the compounds of Cm from which the hull is built are copies of like elements' compounds, so a missing competing phase is likelier than usual.", "In our tests against measurement, r²SCAN bound U₂N₃ too strongly, by 0.12 to 0.15 eV per atom, though it had UN's formation energy right.", "The gap in r²SCAN is typically 20 to 30% too narrow, by our tests.", "With spin–orbit coupling a gap in r²SCAN is usually too narrow, so it needn't be nearer the real one than the gap without."], "caution": "Some of these results are doubtful; see the notes after them.", "values": {"magnetic_order": "antiferromagnetic", "kind_of_order_is_decided_in_this_method": true, "net_moment_μB_per_formula_unit": 0.0, "site_moments_μB": {"Cm": [6.34, -6.34]}, "with_spin_orbit": {"sizes_of_spin_moments_μB": {"Cm": 6.14}}, "without_it_on_the_same_k_points": {"sizes_of_spin_moments_μB": {"Cm": 6.34}}, "list_of_orders": [{"order": "the ground state's order (spins opposed in all of the Cm–Cm pairs at 3.29 Å, all at 3.57 Å, all at 3.59 Å, none at 4.85 Å and none at 5.46 Å)", "energy_meV_per_magnetic_atom": -7.3}, {"order": "spins opposed in all of the Cm–Cm pairs at 3.29 Å, none at 3.57 Å, all at 3.59 Å, all at 4.85 Å and none at 5.46 Å", "energy_meV_per_magnetic_atom": -5.4}, {"order": "spins opposed in all of the Cm–Cm pairs at 3.29 Å, all at 3.57 Å, none at 3.59 Å, none at 4.85 Å and all at 5.46 Å", "energy_meV_per_magnetic_atom": -5.3}, {"order": "spins opposed in half of the Cm–Cm pairs at 3.29 Å, all at 3.57 Å, all at 3.59 Å, half at 4.85 Å and half at 5.46 Å", "energy_meV_per_magnetic_atom": -4.6}, {"order": "spins opposed in none of the Cm–Cm pairs at 3.29 Å, all at 3.57 Å, all at 3.59 Å, all at 4.85 Å and all at 5.46 Å", "energy_meV_per_magnetic_atom": -3.9}, {"order": "parallel spins", "energy_meV_per_magnetic_atom": 0}]}, "structure": {"cell": {"a": 5.889, "b": 9.944, "c": 3.57}, "sites": [["U", "2a", 0, 0, 0], ["Cm", "4h", 0.0608, 0.3231, 0.5], ["N", "4g", 0.1409, 0.8094, 0], ["N", "4h", 0.2288, 0.0427, 0.5]], "relaxed_in": "r²SCAN", "starting_structure": "a guess, made by putting other elements into another crystal's structure, with its cell estimated from like compounds, by learned potentials and a fit to DFT's volumes"}, "ground_state": {"method": "r²SCAN", "program": "dft", "energy_above_hull_meV_per_atom": 0}, "notes_on_the_results": {"notes": ["By their coarse meshes of k-points, the list's energies can be several meV off.", "Spins are opposed in all of the Cm–Cm pairs at 3.28 Å and in all at 3.57 Å. The pairs that N bridges at over 140° are Cm–N–Cm at 4.85 Å (150°) and 5.45 Å (170°), all parallel.", "This is the lowest state found from 13 collinear starts. The list's distances and energies, per Cm, are from rougher runs with fewer k-points, on the structure relaxed from parallel spins. With the two compared states relaxed and with the full k-points, this state lies 7.5 meV per Cm below parallel spins. The list leaves out further states, from −4.6 up.", "The ground state's band edges weren't searched for again with spin–orbit coupling, so its gap with that may be too wide."]}}